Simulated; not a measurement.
{"formula": "Rh2SnSb", "space_group": "Pmn2_1", "property": "optical response and colour of a metal", "method": {"name": "r²SCAN", "program": "dft", "known_error": "In our tests on 21 metals, its reflectance near 633 nm missed the measured one by 4 percentage points in the median, but by 19 to 28 in copper, TiN and AuAl₂, and in an earlier test by 38 in VN."}, "notes": ["The spectrum is that of independent particles, without local fields or spin–orbit coupling. The free electrons' damping isn't calculated, but taken as 0.1 eV. The transitions between bands are smeared by 0.1 eV, and their lifetimes, which would smooth peaks and dips, are left out.", "A reflectance is a flat surface's at normal incidence, and the colour is that of its mirror reflection in daylight. They and ε are means over polarisations. The film is free-standing and has that mean ε, and the sunlight is AM1.5G. The sphere is far smaller than the wavelength, and a value for a range is a mean over photon energy.", "The lowest plasmon is taken as the first energy at which ε₁ rises through zero with an ε₂ under 2, or under 5 if that zero is sharp. The strongest peak of energy loss can lie far higher. Over 8 eV ε₁ often grazes zero, so the plasmon can be many eV wide, and another zero could have counted. Its energy hasn't been tested against measurement."], "structure": {"cell": {"a": 3.87, "b": 5.843, "c": 6.557}, "sites": [["Rh", "2a", 0, 0.2393, 0], ["Rh", "2a", 0, 0.7489, 0.0924], ["Sn", "2a", 0, 0.5482, 0.7079], ["Sb", "2a", 0, 0.0556, 0.38]], "relaxed_in": "r²SCAN", "starting_structure": "a calculated one from the Open Quantum Materials Database"}, "values": {"unscreened_plasma_energy_of_free_electrons_eV": 3.5, "least_unscreened_plasma_energy_over_polarisations_eV": 2.4, "polarisation_of_plasmon_and_onset": "along a", "lowest_plasmon_eV": 17.39, "interband_onset_eV": null, "reflectance_percent": {"450 nm": 47, "550 nm": 52, "633 nm": 54, "650 nm": 54}, "permittivity_at_633_nm": {"ε1": 5.0, "ε2": 22}, "interband_ε2": {"0.5 eV": 5.7, "0.75 eV": 14, "1 eV": 22, "1.25 eV": 24, "1.5 eV": 25, "2 eV": 21, "3 eV": 14, "5 eV": 12}, "colour_CIELAB": {"L*": 77, "a*": 0, "b*": 5, "C*": 5}, "sunlight_absorbed_by_an_opaque_piece_percent": 49, "daylight_through_a_10_nm_film_percent": 24, "width_of_hyperbolic_range_eV": 0.08, "absorption_of_a_small_sphere_in_water_um2_per_um3": {"400 to 700 nm": 13, "700 to 1350 nm": 3.3}, "mean_interband_ε2_from_800_to_2500_nm": 19}, "ground_state": {"method": "r²SCAN", "program": "dft", "energy_above_hull_meV_per_atom": 0, "magnetic_order": "none"}, "notes_on_the_results": {"notes": ["The free electrons' plasma energy is 3.50 eV (4.8 along a, 2.4 along b and 2.8 along c). The plasmon is given for light polarised along a, where the crystal conducts best. That polarisation's ε₁ first rises through zero at 0.69 eV, but with an ε₂ of 15 that is too damped to count as a plasmon. The lowest zero that is sharp, or has little loss, is the plasmon at 17.39 eV.", "Up to 8 eV, the mean ε₂ of the transitions between bands has a local peak of 25 at 1.5 eV. For light polarised along a, the ε₂ of the transitions between bands is already over 1 at 0.3 eV, the lowest energy that is looked at, so no onset is given. A clear window, in which it stays under 1 just above the plasmon, is looked for only where the plasmon lies under 5 eV.", "At 633 nm, by axis, ε is −4.6 + 21i along a, 17 + 14i along b and 3.1 + 31i along c. Depending on the polarisation, it reflects 59% along a, 44% along b and 59% along c, a contrast of 15 points.", "The absorption of a small sphere of it in water has no strong, clear peak between 0.5 and 5 eV, but rises to 42 μm² per μm³ by 5 eV. The sphere's plasmon needs ε₁ near −3.5 and a small ε₂.", "From 0.54 eV to 0.62 eV the crystal is hyperbolic: ε₁ is negative for one polarisation and positive for another, and in both larger in size than ε₂. The loss matters least at 0.61 eV, where ε is −18 + 15i along a, 7.4 + 8.3i along b and 21 + 17i along c. Its lower end is set by the positive ε₁, and just beyond it ε is 15 + 15i along c. Its upper end is set by the negative ε₁, and just beyond it ε is −13 + 14i along a."]}, "run_times": {"this_property": ["r²SCAN single point with independent-particle optics (8 atoms, 400 k-points, 200-point k-mesh for the optics, 128 bands, k·p interpolation between the k-points): 53 s on 4 vCPUs (AMD EPYC)."]}}